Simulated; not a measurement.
{"material": "amorphous Hf₀.₉Zr₀.₁O₂ on GaN", "family": "amorphous insulators on GaN and silicon carbide", "design": {"channel": "GaN", "host": "Hf", "guest": "Zr", "share": 0.1, "nitrogen": 0}, "what": "one periodic stack of amorphous Hf₀.₉Zr₀.₁O₂ and GaN(0001), with two interfaces", "formula": "Ga120Hf32Zr3H18N120O79", "method": "Quenched from the melt with the learned potential PET-MAD, and partly relaxed in r²SCAN with the channel's inner planes held. The barriers use this stack's line-up, HSE06 edges for the channel, and dielectric-dependent PBE0 edges for the vibrating glass. The channel is two mirrored halves, whose backs are capped with hydrogen and face each other across a gap.", "check_against_measurements": {"summary": "Barriers for holes were compared with 18 photoemission values from three groups, mostly of simple oxides on GaN. A change of insulator within one group's values was 0.63 eV off, against 1.03 eV for predicting no change, but among the metal oxides alone it was hardly better than predicting no change. Barriers for electrons failed the same check (1.6 eV off, no better than no change), and oxynitrides, the interface's own dipole and the other properties are unchecked.", "properties": {"barrier for holes": {"bar": "missed, with an error in a change of 0.63 eV, where 0.5 was allowed and predicting no change gives 1.03", "least_change_taken_as_resolved": "0.65 eV"}}, "failed": {"barrier for electrons": "an error in a change of 1.63 eV, against a bar of 0.50 and 1.60 for predicting no change"}}, "known_limit": "Against 12 measured cases on GaN and SiC, ten of this method's conduction edges were within about 0.8 eV, as often high as low. MgO's was about 3 eV too low, and that of an oxide of Al and Ti 1.5 eV too high. So a change in the barrier for electrons between insulators was no better than predicting none.", "caveats": ["By our own rule, a cell is partly crystallised if its cations' strongest Bragg peak is over half a perfect crystal's. Glassy ones have 0.15 to 0.4 of it, and some lie between.", "The hybrid's gaps of these glasses can miss those of real films by about 2 eV either way. Silica's is 9.9 eV against a measured 8.9 (Afanas'ev and Stesmans, 2000), and MgO's barriers on GaN are 2.3 eV for holes and 0.1 for electrons, against a measured 1.2 and 2.8 (Supardan and colleagues, 2019)."], "against_photoemission": "This very pair wasn't compared. In the check's HfO₂ on GaN, the barrier for holes is 0.31 eV above the median of 2 series of measurements (whose values span 1.3 eV). This design may miss by another amount.", "quench_ps": 13.8, "partly_crystallised": false, "strongest_bragg_peak_of_the_cations": 0.297, "barriers_ev": {"electrons": 1.791, "holes": 1.18}, "r2scan_gap_at_one_k_point_ev": 2.399, "largest_force_left_ev_angstrom": 0.101, "structure_from_learned_potential": {"lattice_angstrom": [[9.567, 5.524, 0.0], [-9.567, 5.524, 0.0], [0.0, 0.0, 44.192]], "sites_fractional": [["Ga", 0.9962, 0.5055, 0.6349], ["Ga", 0.1701, 0.8366, 0.6359], ["Ga", 0.0004, 0.0017, 0.6349], ["Ga", 0.1647, 0.3361, 0.6332], ["Ga", 0.3323, 0.668, 0.6325], ["Ga", 0.3309, 0.1682, 0.6356], ["Ga", 0.4981, 0.5026, 0.6367], ["Ga", 0.6629, 0.8345, 0.6353], ["Ga", 0.499, 0.002, 0.6315], ["Ga", 0.6615, 0.3328, 0.636], ["Ga", 0.8259, 0.6685, 0.6361], ["Ga", 0.8315, 0.1701, 0.6306], ["N", 0.1654, 0.67, 0.6201], ["N", 0.3317, 0.004, 0.6199], ["N", 0.166, 0.1687, 0.6201], ["N", 0.3333, 0.5011, 0.6202], ["N", 0.4987, 0.8346, 0.6191], ["N", 0.4963, 0.3351, 0.6214], ["N", 0.6619, 0.6674, 0.6204], ["N", 0.8326, 0.0, 0.6204], ["N", 0.6644, 0.1704, 0.6189], ["N", 0.8258, 0.5008, 0.621], ["N", 0.9994, 0.8328, 0.6222], ["N", 0.9992, 0.3401, 0.6195], ["Ga", 0.1662, 0.6673, 0.5761], ["Ga", 0.3325, 0.0006, 0.5759], ["Ga", 0.167, 0.1667, 0.5761], ["Ga", 0.3343, 0.5001, 0.576], ["Ga", 0.5004, 0.8333, 0.5755], ["Ga", 0.4996, 0.3338, 0.5769], ["Ga", 0.6659, 0.6663, 0.5765], ["Ga", 0.8332, 0.9989, 0.576], ["Ga", 0.6661, 0.1679, 0.5752], ["Ga", 0.8318, 0.4999, 0.5767], ["Ga", 0.9998, 0.8327, 0.577], ["Ga", 0.0006, 0.3352, 0.5756], ["N", 0.0, 0.5, 0.5616], ["N", 0.1667, 0.8333, 0.5616], ["N", 0.0, 0.0, 0.5616], ["N", 0.1667, 0.3333, 0.5616], ["N", 0.3333, 0.6667, 0.5616], ["N", 0.3333, 0.1667, 0.5616], ["N", 0.5, 0.5, 0.5616], ["N", 0.6667, 0.8333, 0.5616], ["N", 0.5, 0.0, 0.5616], ["N", 0.6667, 0.3333, 0.5616], ["N", 0.8333, 0.6667, 0.5616], ["N", 0.8333, 0.1667, 0.5616], ["Ga", 0.0, 0.5, 0.5174], ["Ga", 0.1667, 0.8333, 0.5174], ["Ga", 0.0, 0.0, 0.5174], ["Ga", 0.1667, 0.3333, 0.5174], ["Ga", 0.3333, 0.6667, 0.5174], ["Ga", 0.3333, 0.1667, 0.5174], ["Ga", 0.5, 0.5, 0.5174], ["Ga", 0.6667, 0.8333, 0.5174], ["Ga", 0.5, 0.0, 0.5174], ["Ga", 0.6667, 0.3333, 0.5174], ["Ga", 0.8333, 0.6667, 0.5174], ["Ga", 0.8333, 0.1667, 0.5174], ["N", 0.1667, 0.6667, 0.5029], ["N", 0.3333, 1.0, 0.5029], ["N", 0.1667, 0.1667, 0.5029], ["N", 0.3333, 0.5, 0.5029], ["N", 0.5, 0.8333, 0.5029], ["N", 0.5, 0.3333, 0.5029], ["N", 0.6667, 0.6667, 0.5029], ["N", 0.8333, 1.0, 0.5029], ["N", 0.6667, 0.1667, 0.5029], ["N", 0.8333, 0.5, 0.5029], ["N", 0.0, 0.8333, 0.5029], ["N", 1.0, 0.3333, 0.5029], ["Ga", 0.1667, 0.6667, 0.4586], ["Ga", 0.3333, 1.0, 0.4586], ["Ga", 0.1667, 0.1667, 0.4586], ["Ga", 0.3333, 0.5, 0.4586], ["Ga", 0.5, 0.8333, 0.4586], ["Ga", 0.5, 0.3333, 0.4586], ["Ga", 0.6667, 0.6667, 0.4586], ["Ga", 0.8333, 1.0, 0.4586], ["Ga", 0.6667, 0.1667, 0.4586], ["Ga", 0.8333, 0.5, 0.4586], ["Ga", 0.0, 0.8333, 0.4586], ["Ga", 1.0, 0.3333, 0.4586], ["N", 0.0, 0.5, 0.4441], ["N", 0.1667, 0.8333, 0.4441], ["N", 0.0, 0.0, 0.4441], ["N", 0.1667, 0.3333, 0.4441], ["N", 0.3333, 0.6667, 0.4441], ["N", 0.3333, 0.1667, 0.4441], ["N", 0.5, 0.5, 0.4441], ["N", 0.6667, 0.8333, 0.4441], ["N", 0.5, 0.0, 0.4441], ["N", 0.6667, 0.3333, 0.4441], ["N", 0.8333, 0.6667, 0.4441], ["N", 0.8333, 0.1667, 0.4441], ["Ga", 0.0, 0.5, 0.3998], ["Ga", 0.1667, 0.8333, 0.3998], ["Ga", 0.0, 0.0, 0.3998], ["Ga", 0.1667, 0.3333, 0.3998], ["Ga", 0.3333, 0.6667, 0.3998], ["Ga", 0.3333, 0.1667, 0.3998], ["Ga", 0.5, 0.5, 0.3998], ["Ga", 0.6667, 0.8333, 0.3998], ["Ga", 0.5, 0.0, 0.3998], ["Ga", 0.6667, 0.3333, 0.3998], ["Ga", 0.8333, 0.6667, 0.3998], ["Ga", 0.8333, 0.1667, 0.3998], ["N", 0.1667, 0.6667, 0.3853], ["N", 0.3333, 1.0, 0.3853], ["N", 0.1667, 0.1667, 0.3853], ["N", 0.3333, 0.5, 0.3853], ["N", 0.5, 0.8333, 0.3853], ["N", 0.5, 0.3333, 0.3853], ["N", 0.6667, 0.6667, 0.3853], ["N", 0.8333, 1.0, 0.3853], ["N", 0.6667, 0.1667, 0.3853], ["N", 0.8333, 0.5, 0.3853], ["N", 0.0, 0.8333, 0.3853], ["N", 1.0, 0.3333, 0.3853], ["H", 0.3333, 1.0, 0.3623], ["H", 0.1667, 0.1667, 0.3623], ["H", 0.3333, 0.5, 0.3623], ["H", 0.5, 0.8333, 0.3623], ["H", 0.6667, 0.6667, 0.3623], ["H", 0.6667, 0.1667, 0.3623], ["H", 0.8333, 0.5, 0.3623], ["H", 0.0, 0.8333, 0.3623], ["H", 1.0, 0.3333, 0.3623], ["Ga", 0.9999, 0.493, 0.9989], ["Ga", 0.1685, 0.8267, 0.0012], ["Ga", 0.0037, 0.9914, 0.0002], ["Ga", 0.1658, 0.3269, 0.9998], ["Ga", 0.3342, 0.6619, 0.9999], ["Ga", 0.333, 0.1601, 0.0017], ["Ga", 0.5032, 0.4956, 0.0006], ["Ga", 0.6684, 0.8288, 0.9979], ["Ga", 0.4996, 0.9935, 0.0013], ["Ga", 0.6657, 0.3268, 0.0013], ["Ga", 0.8348, 0.6592, 0.9987], ["Ga", 0.8327, 0.1615, 0.0005], ["N", 0.1675, 0.6594, 0.0146], ["N", 0.3336, 0.994, 0.0154], ["N", 0.1642, 0.1606, 0.0149], ["N", 0.3349, 0.4957, 0.0141], ["N", 0.5021, 0.8269, 0.0141], ["N", 0.5008, 0.3295, 0.0154], ["N", 0.6701, 0.6641, 0.0135], ["N", 0.8349, 0.9939, 0.0135], ["N", 0.6663, 0.1606, 0.0152], ["N", 0.8345, 0.4943, 0.0142], ["N", 0.0001, 0.8247, 0.0147], ["N", 0.9993, 0.3266, 0.0144], ["Ga", 0.1667, 0.6654, 0.0587], ["Ga", 0.3333, 0.9993, 0.0592], ["Ga", 0.1659, 0.166, 0.0588], ["Ga", 0.3335, 0.4995, 0.0585], ["Ga", 0.5005, 0.8321, 0.0585], ["Ga", 0.5003, 0.3332, 0.0591], ["Ga", 0.6676, 0.6669, 0.0581], ["Ga", 0.8334, 0.9989, 0.0581], ["Ga", 0.6668, 0.166, 0.0591], ["Ga", 0.834, 0.4998, 0.0584], ["Ga", 0.9998, 0.832, 0.0587], ["Ga", 0.0001, 0.3327, 0.0585], ["N", 0.0, 0.5, 0.0733], ["N", 0.1667, 0.8333, 0.0733], ["N", 0.0, 0.0, 0.0733], ["N", 0.1667, 0.3333, 0.0733], ["N", 0.3333, 0.6667, 0.0733], ["N", 0.3333, 0.1667, 0.0733], ["N", 0.5, 0.5, 0.0733], ["N", 0.6667, 0.8333, 0.0733], ["N", 0.5, 0.0, 0.0733], ["N", 0.6667, 0.3333, 0.0733], ["N", 0.8333, 0.6667, 0.0733], ["N", 0.8333, 0.1667, 0.0733], ["Ga", 0.0, 0.5, 0.1175], ["Ga", 0.1667, 0.8333, 0.1175], ["Ga", 0.0, 0.0, 0.1175], ["Ga", 0.1667, 0.3333, 0.1175], ["Ga", 0.3333, 0.6667, 0.1175], ["Ga", 0.3333, 0.1667, 0.1175], ["Ga", 0.5, 0.5, 0.1175], ["Ga", 0.6667, 0.8333, 0.1175], ["Ga", 0.5, 0.0, 0.1175], ["Ga", 0.6667, 0.3333, 0.1175], ["Ga", 0.8333, 0.6667, 0.1175], ["Ga", 0.8333, 0.1667, 0.1175], ["N", 0.1667, 0.6667, 0.132], ["N", 0.3333, 1.0, 0.132], ["N", 0.1667, 0.1667, 0.132], ["N", 0.3333, 0.5, 0.132], ["N", 0.5, 0.8333, 0.132], ["N", 0.5, 0.3333, 0.132], ["N", 0.6667, 0.6667, 0.132], ["N", 0.8333, 1.0, 0.132], ["N", 0.6667, 0.1667, 0.132], ["N", 0.8333, 0.5, 0.132], ["N", 0.0, 0.8333, 0.132], ["N", 1.0, 0.3333, 0.132], ["Ga", 0.1667, 0.6667, 0.1763], ["Ga", 0.3333, 1.0, 0.1763], ["Ga", 0.1667, 0.1667, 0.1763], ["Ga", 0.3333, 0.5, 0.1763], ["Ga", 0.5, 0.8333, 0.1763], ["Ga", 0.5, 0.3333, 0.1763], ["Ga", 0.6667, 0.6667, 0.1763], ["Ga", 0.8333, 1.0, 0.1763], ["Ga", 0.6667, 0.1667, 0.1763], ["Ga", 0.8333, 0.5, 0.1763], ["Ga", 0.0, 0.8333, 0.1763], ["Ga", 1.0, 0.3333, 0.1763], ["N", 0.0, 0.5, 0.1908], ["N", 0.1667, 0.8333, 0.1908], ["N", 0.0, 0.0, 0.1908], ["N", 0.1667, 0.3333, 0.1908], ["N", 0.3333, 0.6667, 0.1908], ["N", 0.3333, 0.1667, 0.1908], ["N", 0.5, 0.5, 0.1908], ["N", 0.6667, 0.8333, 0.1908], ["N", 0.5, 0.0, 0.1908], ["N", 0.6667, 0.3333, 0.1908], ["N", 0.8333, 0.6667, 0.1908], ["N", 0.8333, 0.1667, 0.1908], ["Ga", 0.0, 0.5, 0.2351], ["Ga", 0.1667, 0.8333, 0.2351], ["Ga", 0.0, 0.0, 0.2351], ["Ga", 0.1667, 0.3333, 0.2351], ["Ga", 0.3333, 0.6667, 0.2351], ["Ga", 0.3333, 0.1667, 0.2351], ["Ga", 0.5, 0.5, 0.2351], ["Ga", 0.6667, 0.8333, 0.2351], ["Ga", 0.5, 0.0, 0.2351], ["Ga", 0.6667, 0.3333, 0.2351], ["Ga", 0.8333, 0.6667, 0.2351], ["Ga", 0.8333, 0.1667, 0.2351], ["N", 0.1667, 0.6667, 0.2496], ["N", 0.3333, 1.0, 0.2496], ["N", 0.1667, 0.1667, 0.2496], ["N", 0.3333, 0.5, 0.2496], ["N", 0.5, 0.8333, 0.2496], ["N", 0.5, 0.3333, 0.2496], ["N", 0.6667, 0.6667, 0.2496], ["N", 0.8333, 1.0, 0.2496], ["N", 0.6667, 0.1667, 0.2496], ["N", 0.8333, 0.5, 0.2496], ["N", 0.0, 0.8333, 0.2496], ["N", 1.0, 0.3333, 0.2496], ["H", 0.3333, 1.0, 0.2726], ["H", 0.1667, 0.1667, 0.2726], ["H", 0.3333, 0.5, 0.2726], ["H", 0.5, 0.8333, 0.2726], ["H", 0.6667, 0.6667, 0.2726], ["H", 0.6667, 0.1667, 0.2726], ["H", 0.8333, 0.5, 0.2726], ["H", 0.0, 0.8333, 0.2726], ["H", 1.0, 0.3333, 0.2726], ["Hf", 0.6929, 0.7145, 0.8053], ["O", 0.4879, 0.4948, 0.6794], ["O", 0.1799, 0.6649, 0.9085], ["O", 0.214, 0.8721, 0.6776], ["O", 0.7668, 0.3371, 0.9079], ["Hf", 0.4644, 0.9076, 0.8154], ["Hf", 0.6538, 0.147, 0.9324], ["O", 0.095, 0.414, 0.8875], ["O", 0.441, 0.7659, 0.9012], ["O", 0.448, 0.6618, 0.7286], ["O", 0.5038, 0.3131, 0.9108], ["O", 0.5256, 0.5692, 0.7828], ["Hf", 0.285, 0.6885, 0.8654], ["O", 0.4738, 0.0434, 0.9073], ["O", 0.2042, 0.6495, 0.7259], ["O", 0.1986, 0.145, 0.7932], ["Hf", 0.9926, 0.3902, 0.7653], ["O", 0.7449, 0.86, 0.8534], ["O", 0.9642, 0.1382, 0.9001], ["O", 0.0642, 0.5831, 0.7854], ["O", 0.8693, 0.9195, 0.7948], ["O", 0.0655, 0.0938, 0.7297], ["O", 0.5081, 0.997, 0.6733], ["O", 0.6385, 0.6111, 0.9072], ["O", 0.2026, 0.9206, 0.9074], ["Hf", 0.2621, 0.5081, 0.7067], ["O", 0.3327, 0.168, 0.7379], ["O", 0.9682, 0.2001, 0.7763], ["O", 0.3407, 0.666, 0.9565], ["O", 0.638, 0.0434, 0.8403], ["O", 0.0729, 0.3503, 0.7259], ["Hf", 0.3323, 0.8551, 0.9288], ["Hf", 0.9244, 0.4503, 0.8772], ["Hf", 0.1519, 0.7579, 0.7591], ["O", 0.3326, 0.3844, 0.7264], ["Hf", 0.9608, 0.6333, 0.818], ["O", 0.809, 0.1282, 0.7271], ["Hf", 0.857, 0.0029, 0.9332], ["O", 0.8087, 0.4614, 0.8425], ["O", 0.8803, 0.611, 0.8993], ["Hf", 0.4585, 0.0761, 0.7594], ["O", 0.3276, 0.6674, 0.6745], ["Hf", 0.7099, 0.4315, 0.7643], ["O", 0.6264, 0.0792, 0.7838], ["O", 0.8165, 0.3505, 0.7896], ["Hf", 0.3493, 0.3194, 0.9358], ["O", 0.9908, 0.9578, 0.9581], ["O", 0.8105, 0.1361, 0.9585], ["Hf", 0.142, 0.2607, 0.8721], ["Hf", 0.8953, 0.5975, 0.7045], ["Hf", 0.6882, 0.2426, 0.826], ["O", 0.4964, 0.9857, 0.9595], ["Hf", 0.0087, 0.803, 0.9305], ["O", 0.9447, 0.7831, 0.8423], ["Hf", 0.5112, 0.6667, 0.9281], ["O", 0.0814, 0.6071, 0.85], ["O", 0.5278, 0.9786, 0.7278], ["O", 0.0237, 0.0271, 0.6767], ["O", 0.7973, 0.6707, 0.6782], ["O", 0.515, 0.496, 0.9579], ["Hf", 0.3954, 0.6392, 0.7777], ["O", 0.671, 0.8255, 0.9547], ["Hf", 0.6611, 0.1449, 0.7006], ["O", 0.6476, 0.5975, 0.8409], ["Hf", 0.7776, 0.712, 0.873], ["O", 0.2286, 0.0621, 0.8476], ["Hf", 0.1677, 0.4956, 0.9323], ["O", 0.5952, 0.8316, 0.7924], ["O", 0.1478, 0.3403, 0.6748], ["O", 0.3512, 0.8091, 0.7749], ["O", 0.634, 0.3039, 0.678], ["O", 0.3711, 0.6819, 0.8248], ["Hf", 0.9803, 0.1738, 0.6984], ["O", 0.0025, 0.1112, 0.8439], ["O", 0.6648, 0.3149, 0.9596], ["O", 0.3477, 0.8769, 0.8542], ["O", 0.1691, 0.817, 0.9594], ["O", 0.5115, 0.2129, 0.8513], ["O", 0.8787, 0.459, 0.7374], ["O", 0.8267, 0.1752, 0.6724], ["O", 0.7076, 0.0227, 0.9062], ["Zr", 0.3773, 0.229, 0.8213], ["O", 0.0194, 0.4791, 0.9583], ["Hf", 0.637, 0.6969, 0.7083], ["O", 0.9859, 0.5428, 0.6749], ["Hf", 0.3555, 0.1069, 0.8857], ["O", 0.3405, 0.4863, 0.9126], ["O", 0.1856, 0.3414, 0.958], ["Hf", 0.4746, 0.3297, 0.7068], ["O", 0.5957, 0.2469, 0.7331], ["O", 0.2838, 0.9309, 0.7326], ["O", 0.6464, 0.8192, 0.6763], ["O", 0.7387, 0.8441, 0.7387], ["O", 0.3265, 0.1683, 0.679], ["Hf", 0.0488, 0.9747, 0.8191], ["Hf", 0.8047, 0.0569, 0.8649], ["O", 0.6633, 0.5149, 0.7262], ["Zr", 0.1832, 0.2529, 0.7583], ["O", 0.0236, 0.776, 0.7256], ["Hf", 0.697, 0.4685, 0.9274], ["O", 0.2134, 0.4518, 0.7739], ["O", 0.89, 0.8635, 0.9067], ["O", 0.3837, 0.035, 0.8016], ["O", 0.8003, 0.6108, 0.7881], ["O", 0.304, 0.3378, 0.8433], ["O", 0.3245, 0.1668, 0.9613], ["O", 0.8532, 0.2646, 0.8536], ["Hf", 0.1753, 0.0101, 0.7068], ["O", 0.8442, 0.6421, 0.9565], ["Hf", 0.3592, 0.8354, 0.7014], ["Zr", 0.7684, 0.0007, 0.7668], ["O", 0.5541, 0.2972, 0.792], ["O", 0.2351, 0.1925, 0.9006], ["O", 0.0859, 0.8295, 0.794]]}, "structure_after_r2scan": {"lattice_angstrom": [[9.567, 5.524, 0.0], [-9.567, 5.524, 0.0], [0.0, 0.0, 44.192]], "sites_fractional": [["Ga", 0.9971, 0.5085, 0.6352], ["Ga", 0.171, 0.8392, 0.6363], ["Ga", 0.0009, 0.0044, 0.6353], ["Ga", 0.1654, 0.3388, 0.6335], ["Ga", 0.3329, 0.6705, 0.6329], ["Ga", 0.3317, 0.1709, 0.6357], ["Ga", 0.499, 0.505, 0.6367], ["Ga", 0.6635, 0.8364, 0.6354], ["Ga", 0.4998, 0.0043, 0.632], ["Ga", 0.6621, 0.3351, 0.6359], ["Ga", 0.8267, 0.6711, 0.6362], ["Ga", 0.8319, 0.1721, 0.6309], ["N", 0.1663, 0.6725, 0.6202], ["N", 0.3327, 0.0063, 0.62], ["N", 0.1667, 0.1714, 0.6203], ["N", 0.3339, 0.5037, 0.6204], ["N", 0.4992, 0.8368, 0.6193], ["N", 0.497, 0.3374, 0.6214], ["N", 0.6628, 0.6697, 0.6204], ["N", 0.8331, 0.0023, 0.6205], ["N", 0.665, 0.1723, 0.619], ["N", 0.8268, 0.5034, 0.621], ["N", 0.0003, 0.8356, 0.6223], ["N", 0.9997, 0.3423, 0.6197], ["Ga", 0.1664, 0.6676, 0.5762], ["Ga", 0.3327, 0.0008, 0.5761], ["Ga", 0.167, 0.1671, 0.5763], ["Ga", 0.3343, 0.5004, 0.5762], ["Ga", 0.5004, 0.8336, 0.5757], ["Ga", 0.4996, 0.334, 0.5769], ["Ga", 0.6659, 0.6665, 0.5766], ["Ga", 0.8332, 0.9992, 0.5762], ["Ga", 0.6661, 0.168, 0.5754], ["Ga", 0.8319, 0.5003, 0.5768], ["Ga", 0.0, 0.8331, 0.5771], ["Ga", 0.0007, 0.3355, 0.5758], ["N", 0.0, 0.5, 0.5616], ["N", 0.1667, 0.8333, 0.5616], ["N", 0.0, 0.0, 0.5616], ["N", 0.1667, 0.3333, 0.5616], ["N", 0.3333, 0.6667, 0.5616], ["N", 0.3333, 0.1667, 0.5616], ["N", 0.5, 0.5, 0.5616], ["N", 0.6667, 0.8333, 0.5616], ["N", 0.5, 0.0, 0.5616], ["N", 0.6667, 0.3333, 0.5616], ["N", 0.8333, 0.6667, 0.5616], ["N", 0.8333, 0.1667, 0.5616], ["Ga", 0.0, 0.5, 0.5174], ["Ga", 0.1667, 0.8333, 0.5174], ["Ga", 0.0, 0.0, 0.5174], ["Ga", 0.1667, 0.3333, 0.5174], ["Ga", 0.3333, 0.6667, 0.5174], ["Ga", 0.3333, 0.1667, 0.5174], ["Ga", 0.5, 0.5, 0.5174], ["Ga", 0.6667, 0.8333, 0.5174], ["Ga", 0.5, 0.0, 0.5174], ["Ga", 0.6667, 0.3333, 0.5174], ["Ga", 0.8333, 0.6667, 0.5174], ["Ga", 0.8333, 0.1667, 0.5174], ["N", 0.1667, 0.6667, 0.5029], ["N", 0.3333, 1.0, 0.5029], ["N", 0.1667, 0.1667, 0.5029], ["N", 0.3333, 0.5, 0.5029], ["N", 0.5, 0.8333, 0.5029], ["N", 0.5, 0.3333, 0.5029], ["N", 0.6667, 0.6667, 0.5029], ["N", 0.8333, 1.0, 0.5029], ["N", 0.6667, 0.1667, 0.5029], ["N", 0.8333, 0.5, 0.5029], ["N", 0.0, 0.8333, 0.5029], ["N", 1.0, 0.3333, 0.5029], ["Ga", 0.1667, 0.6667, 0.4586], ["Ga", 0.3333, 1.0, 0.4586], ["Ga", 0.1667, 0.1667, 0.4586], ["Ga", 0.3333, 0.5, 0.4586], ["Ga", 0.5, 0.8333, 0.4586], ["Ga", 0.5, 0.3333, 0.4586], ["Ga", 0.6667, 0.6667, 0.4586], ["Ga", 0.8333, 1.0, 0.4586], ["Ga", 0.6667, 0.1667, 0.4586], ["Ga", 0.8333, 0.5, 0.4586], ["Ga", 0.0, 0.8333, 0.4586], ["Ga", 1.0, 0.3333, 0.4586], ["N", 0.0, 0.5, 0.4441], ["N", 0.1667, 0.8333, 0.4441], ["N", 0.0, 0.0, 0.4441], ["N", 0.1667, 0.3333, 0.4441], ["N", 0.3333, 0.6667, 0.4441], ["N", 0.3333, 0.1667, 0.4441], ["N", 0.5, 0.5, 0.4441], ["N", 0.6667, 0.8333, 0.4441], ["N", 0.5, 0.0, 0.4441], ["N", 0.6667, 0.3333, 0.4441], ["N", 0.8333, 0.6667, 0.4441], ["N", 0.8333, 0.1667, 0.4441], ["Ga", 0.0, 0.5, 0.3998], ["Ga", 0.1667, 0.8333, 0.3998], ["Ga", 0.0, 0.0, 0.3998], ["Ga", 0.1667, 0.3333, 0.3998], ["Ga", 0.3333, 0.6667, 0.3998], ["Ga", 0.3333, 0.1667, 0.3998], ["Ga", 0.5, 0.5, 0.3998], ["Ga", 0.6667, 0.8333, 0.3998], ["Ga", 0.5, 0.0, 0.3998], ["Ga", 0.6667, 0.3333, 0.3998], ["Ga", 0.8333, 0.6667, 0.3998], ["Ga", 0.8333, 0.1667, 0.3998], ["N", 0.1667, 0.6667, 0.3853], ["N", 0.3333, 1.0, 0.3853], ["N", 0.1667, 0.1667, 0.3853], ["N", 0.3333, 0.5, 0.3853], ["N", 0.5, 0.8333, 0.3853], ["N", 0.5, 0.3333, 0.3853], ["N", 0.6667, 0.6667, 0.3853], ["N", 0.8333, 1.0, 0.3853], ["N", 0.6667, 0.1667, 0.3853], ["N", 0.8333, 0.5, 0.3853], ["N", 0.0, 0.8333, 0.3853], ["N", 1.0, 0.3333, 0.3853], ["H", 0.3333, 1.0, 0.3623], ["H", 0.1667, 0.1667, 0.3623], ["H", 0.3333, 0.5, 0.3623], ["H", 0.5, 0.8333, 0.3623], ["H", 0.6667, 0.6667, 0.3623], ["H", 0.6667, 0.1667, 0.3623], ["H", 0.8333, 0.5, 0.3623], ["H", 0.0, 0.8333, 0.3623], ["H", 1.0, 0.3333, 0.3623], ["Ga", 0.0009, 0.4945, 0.999], ["Ga", 0.1689, 0.8281, 0.0013], ["Ga", 0.004, 0.9932, 0.0003], ["Ga", 0.167, 0.3286, 0.9997], ["Ga", 0.335, 0.6634, 0.0], ["Ga", 0.3337, 0.1618, 0.0014], ["Ga", 0.5038, 0.4971, 0.0006], ["Ga", 0.6691, 0.8304, 0.9979], ["Ga", 0.5005, 0.9952, 0.0014], ["Ga", 0.6667, 0.3287, 0.0013], ["Ga", 0.8357, 0.6609, 0.9989], ["Ga", 0.8333, 0.163, 0.0006], ["N", 0.1683, 0.6611, 0.0147], ["N", 0.3343, 0.9955, 0.0153], ["N", 0.1652, 0.1622, 0.0149], ["N", 0.3356, 0.497, 0.0142], ["N", 0.503, 0.8285, 0.0142], ["N", 0.5016, 0.331, 0.0153], ["N", 0.6708, 0.6656, 0.0135], ["N", 0.8353, 0.9952, 0.0136], ["N", 0.6671, 0.1623, 0.0152], ["N", 0.8355, 0.4959, 0.0143], ["N", 0.0009, 0.8265, 0.0147], ["N", 0.0004, 0.328, 0.0144], ["Ga", 0.1668, 0.6656, 0.0586], ["Ga", 0.3334, 0.9995, 0.0591], ["Ga", 0.1661, 0.1663, 0.0587], ["Ga", 0.3336, 0.4997, 0.0584], ["Ga", 0.5006, 0.8324, 0.0585], ["Ga", 0.5003, 0.3333, 0.059], ["Ga", 0.6677, 0.6671, 0.0581], ["Ga", 0.8334, 0.9991, 0.0582], ["Ga", 0.6668, 0.1663, 0.059], ["Ga", 0.8341, 0.5, 0.0584], ["Ga", 0.9998, 0.8322, 0.0587], ["Ga", 0.0002, 0.3329, 0.0585], ["N", 0.0, 0.5, 0.0733], ["N", 0.1667, 0.8333, 0.0733], ["N", 0.0, 0.0, 0.0733], ["N", 0.1667, 0.3333, 0.0733], ["N", 0.3333, 0.6667, 0.0733], ["N", 0.3333, 0.1667, 0.0733], ["N", 0.5, 0.5, 0.0733], ["N", 0.6667, 0.8333, 0.0733], ["N", 0.5, 0.0, 0.0733], ["N", 0.6667, 0.3333, 0.0733], ["N", 0.8333, 0.6667, 0.0733], ["N", 0.8333, 0.1667, 0.0733], ["Ga", 0.0, 0.5, 0.1175], ["Ga", 0.1667, 0.8333, 0.1175], ["Ga", 0.0, 0.0, 0.1175], ["Ga", 0.1667, 0.3333, 0.1175], ["Ga", 0.3333, 0.6667, 0.1175], ["Ga", 0.3333, 0.1667, 0.1175], ["Ga", 0.5, 0.5, 0.1175], ["Ga", 0.6667, 0.8333, 0.1175], ["Ga", 0.5, 0.0, 0.1175], ["Ga", 0.6667, 0.3333, 0.1175], ["Ga", 0.8333, 0.6667, 0.1175], ["Ga", 0.8333, 0.1667, 0.1175], ["N", 0.1667, 0.6667, 0.132], ["N", 0.3333, 1.0, 0.132], ["N", 0.1667, 0.1667, 0.132], ["N", 0.3333, 0.5, 0.132], ["N", 0.5, 0.8333, 0.132], ["N", 0.5, 0.3333, 0.132], ["N", 0.6667, 0.6667, 0.132], ["N", 0.8333, 1.0, 0.132], ["N", 0.6667, 0.1667, 0.132], ["N", 0.8333, 0.5, 0.132], ["N", 0.0, 0.8333, 0.132], ["N", 1.0, 0.3333, 0.132], ["Ga", 0.1667, 0.6667, 0.1763], ["Ga", 0.3333, 1.0, 0.1763], ["Ga", 0.1667, 0.1667, 0.1763], ["Ga", 0.3333, 0.5, 0.1763], ["Ga", 0.5, 0.8333, 0.1763], ["Ga", 0.5, 0.3333, 0.1763], ["Ga", 0.6667, 0.6667, 0.1763], ["Ga", 0.8333, 1.0, 0.1763], ["Ga", 0.6667, 0.1667, 0.1763], ["Ga", 0.8333, 0.5, 0.1763], ["Ga", 0.0, 0.8333, 0.1763], ["Ga", 1.0, 0.3333, 0.1763], ["N", 0.0, 0.5, 0.1908], ["N", 0.1667, 0.8333, 0.1908], ["N", 0.0, 0.0, 0.1908], ["N", 0.1667, 0.3333, 0.1908], ["N", 0.3333, 0.6667, 0.1908], ["N", 0.3333, 0.1667, 0.1908], ["N", 0.5, 0.5, 0.1908], ["N", 0.6667, 0.8333, 0.1908], ["N", 0.5, 0.0, 0.1908], ["N", 0.6667, 0.3333, 0.1908], ["N", 0.8333, 0.6667, 0.1908], ["N", 0.8333, 0.1667, 0.1908], ["Ga", 0.0, 0.5, 0.2351], ["Ga", 0.1667, 0.8333, 0.2351], ["Ga", 0.0, 0.0, 0.2351], ["Ga", 0.1667, 0.3333, 0.2351], ["Ga", 0.3333, 0.6667, 0.2351], ["Ga", 0.3333, 0.1667, 0.2351], ["Ga", 0.5, 0.5, 0.2351], ["Ga", 0.6667, 0.8333, 0.2351], ["Ga", 0.5, 0.0, 0.2351], ["Ga", 0.6667, 0.3333, 0.2351], ["Ga", 0.8333, 0.6667, 0.2351], ["Ga", 0.8333, 0.1667, 0.2351], ["N", 0.1667, 0.6667, 0.2496], ["N", 0.3333, 1.0, 0.2496], ["N", 0.1667, 0.1667, 0.2496], ["N", 0.3333, 0.5, 0.2496], ["N", 0.5, 0.8333, 0.2496], ["N", 0.5, 0.3333, 0.2496], ["N", 0.6667, 0.6667, 0.2496], ["N", 0.8333, 1.0, 0.2496], ["N", 0.6667, 0.1667, 0.2496], ["N", 0.8333, 0.5, 0.2496], ["N", 0.0, 0.8333, 0.2496], ["N", 1.0, 0.3333, 0.2496], ["H", 0.3333, 1.0, 0.2726], ["H", 0.1667, 0.1667, 0.2726], ["H", 0.3333, 0.5, 0.2726], ["H", 0.5, 0.8333, 0.2726], ["H", 0.6667, 0.6667, 0.2726], ["H", 0.6667, 0.1667, 0.2726], ["H", 0.8333, 0.5, 0.2726], ["H", 0.0, 0.8333, 0.2726], ["H", 1.0, 0.3333, 0.2726], ["Hf", 0.6962, 0.7241, 0.8059], ["O", 0.4907, 0.4999, 0.6792], ["O", 0.1821, 0.6702, 0.9089], ["O", 0.2151, 0.8773, 0.6778], ["O", 0.7704, 0.3432, 0.9078], ["Hf", 0.467, 0.9182, 0.8159], ["Hf", 0.6561, 0.1526, 0.9323], ["O", 0.0962, 0.4193, 0.8876], ["O", 0.4421, 0.7709, 0.9015], ["O", 0.4493, 0.6702, 0.7285], ["O", 0.5088, 0.32, 0.9112], ["O", 0.5282, 0.5805, 0.7832], ["Hf", 0.2877, 0.699, 0.8656], ["O", 0.4755, 0.0496, 0.9078], ["O", 0.2057, 0.6584, 0.7264], ["O", 0.201, 0.1523, 0.7928], ["Hf", 0.9955, 0.4006, 0.7653], ["O", 0.7461, 0.8665, 0.8534], ["O", 0.9678, 0.143, 0.9001], ["O", 0.0675, 0.5934, 0.7856], ["O", 0.8714, 0.9293, 0.7947], ["O", 0.07, 0.1046, 0.7298], ["O", 0.5102, 0.0029, 0.6736], ["O", 0.6398, 0.6163, 0.9072], ["O", 0.2037, 0.9247, 0.9074], ["Hf", 0.262, 0.5156, 0.7071], ["O", 0.3372, 0.1765, 0.7376], ["O", 0.9735, 0.2118, 0.7765], ["O", 0.3424, 0.6685, 0.9569], ["O", 0.6407, 0.053, 0.8407], ["O", 0.0735, 0.3588, 0.726], ["Hf", 0.3342, 0.8614, 0.9292], ["Hf", 0.9282, 0.4577, 0.8773], ["Hf", 0.1563, 0.7689, 0.7596], ["O", 0.333, 0.3916, 0.7261], ["Hf", 0.9632, 0.6417, 0.8182], ["O", 0.8129, 0.1395, 0.7277], ["Hf", 0.8589, 0.0077, 0.9331], ["O", 0.8117, 0.4699, 0.8428], ["O", 0.8831, 0.6183, 0.8993], ["Hf", 0.4623, 0.0865, 0.7597], ["O", 0.3287, 0.674, 0.6748], ["Hf", 0.7125, 0.4407, 0.7644], ["O", 0.6306, 0.0902, 0.7844], ["O", 0.8201, 0.3623, 0.7898], ["Hf", 0.3516, 0.3228, 0.9355], ["O", 0.9912, 0.9621, 0.9584], ["O", 0.8111, 0.1393, 0.9587], ["Hf", 0.1442, 0.2666, 0.872], ["Hf", 0.902, 0.6082, 0.7045], ["Hf", 0.6924, 0.253, 0.8264], ["O", 0.4988, 0.9894, 0.9597], ["Hf", 0.0091, 0.8065, 0.9305], ["O", 0.9448, 0.791, 0.8421], ["Hf", 0.512, 0.6704, 0.9282], ["O", 0.0842, 0.6177, 0.8504], ["O", 0.5321, 0.9881, 0.7283], ["O", 0.0254, 0.0333, 0.6769], ["O", 0.8013, 0.6769, 0.6781], ["O", 0.5158, 0.5, 0.958], ["Hf", 0.3995, 0.6508, 0.7778], ["O", 0.671, 0.8285, 0.9549], ["Hf", 0.6639, 0.1526, 0.701], ["O", 0.6477, 0.6044, 0.841], ["Hf", 0.7786, 0.7177, 0.8731], ["O", 0.2299, 0.0682, 0.847], ["Hf", 0.1698, 0.4994, 0.9323], ["O", 0.597, 0.8413, 0.7927], ["O", 0.1491, 0.3465, 0.675], ["O", 0.3553, 0.8209, 0.775], ["O", 0.6357, 0.3089, 0.6778], ["O", 0.3727, 0.6942, 0.825], ["Hf", 0.9829, 0.1817, 0.6988], ["O", 0.004, 0.118, 0.8439], ["O", 0.6677, 0.3195, 0.9597], ["O", 0.3516, 0.8892, 0.8553], ["O", 0.1697, 0.8208, 0.9596], ["O", 0.5134, 0.2206, 0.8511], ["O", 0.8826, 0.4704, 0.7375], ["O", 0.8277, 0.179, 0.6725], ["O", 0.7106, 0.0287, 0.9062], ["Zr", 0.3797, 0.2373, 0.8211], ["O", 0.0221, 0.4838, 0.9585], ["Hf", 0.639, 0.7034, 0.7088], ["O", 0.9895, 0.5493, 0.675], ["Hf", 0.3554, 0.1068, 0.8849], ["O", 0.3421, 0.4899, 0.9128], ["O", 0.1871, 0.3443, 0.958], ["Hf", 0.4763, 0.3365, 0.707], ["O", 0.6008, 0.257, 0.7332], ["O", 0.2882, 0.94, 0.7327], ["O", 0.6478, 0.823, 0.6763], ["O", 0.7389, 0.853, 0.7388], ["O", 0.3287, 0.1748, 0.6789], ["Hf", 0.0513, 0.9828, 0.8189], ["Hf", 0.8068, 0.0641, 0.8649], ["O", 0.6649, 0.5243, 0.7264], ["Zr", 0.1847, 0.2634, 0.7588], ["O", 0.0279, 0.7875, 0.7259], ["Hf", 0.6996, 0.4733, 0.9273], ["O", 0.2168, 0.4634, 0.7735], ["O", 0.8904, 0.8679, 0.9069], ["O", 0.3863, 0.0439, 0.8017], ["O", 0.8018, 0.6192, 0.7884], ["O", 0.303, 0.3441, 0.8422], ["O", 0.3274, 0.1708, 0.9611], ["O", 0.8571, 0.273, 0.8534], ["Hf", 0.1778, 0.0181, 0.7072], ["O", 0.8455, 0.6468, 0.9568], ["Hf", 0.3628, 0.8432, 0.702], ["Zr", 0.7704, 0.01, 0.7672], ["O", 0.5546, 0.3062, 0.7914], ["O", 0.241, 0.1986, 0.8997], ["O", 0.0887, 0.8387, 0.7942]]}, "definitions": "The barrier for holes is the channel's valence edge less the insulator's, and that for electrons is the insulator's conduction edge less the channel's. By our own rule, the glass's valence edge passes over one filled level for every 20 anions, which in oxides usually puts it 0.2 to 0.7 eV under the highest, and with nitrogen can put it further. Its conduction edge passes over up to as many empty levels that are spread over fewer than ten atoms.", "run_times": ["r²SCAN and HSE06 on the channel's crystal (4 atoms): 11 s on 16 vCPUs (Intel Xeon).", "melt, quench and vibrations of the glass with PET-MAD, 6 runs (99 atoms): 1,699 to 2,197 s each on 4 vCPUs (AMD EPYC).", "r²SCAN relaxation of the glass in the DFT code, 6 runs (99 atoms): 256 to 1,039 s each on 16 vCPUs (AMD EPYC, Intel Xeon).", "levels of the glass in the DFT code, once with HSE06 and twice with dielectric-dependent PBE0, 6 runs (99 atoms): 452 to 1,726 s each on 16 vCPUs (AMD EPYC, Intel Xeon).", "melt and quench of the insulator on the channel with PET-MAD, 10 runs (282 atoms): 1,193 to 2,092 s each on 16 vCPUs (AMD EPYC).", "r²SCAN relaxation of the stack in the DFT code, 10 runs (372 atoms): 417 to 1,278 s each on 16 vCPUs (AMD EPYC, Intel Xeon)."]}